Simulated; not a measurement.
{"material": "amorphous SiO₂/largely crystalline HfO₂ with an oxide layer of 75% Mg and 25% Sr", "family": "dipole layers between amorphous silica and largely crystalline hafnia", "design": {"dopant": "Sr", "codopant": "Mg", "share": 75}, "added_cations_1e14_per_cm2": {"Mg": 5.44, "Sr": 1.81}, "method": "Learned potentials made this structure. NEP89 quenched the two films, and PET-MAD relaxed them, and then, with every mass set to 25 u, melted the middle of the stack at 5000 K, held it at 3200 K for 4.5 ps, cooled it to 1400 K in 9 ps and then to 100 K, and relaxed it. r²SCAN at 500 eV (PAW, Γ point, dipole correction) then relaxed it for up to 12 steps, towards 0.12 eV/Å. Atoms tagged 0 stayed where the potentials put them, and those tagged 2 moved as one body. The undoped stacks' and crystalline oxides' values were calculated beforehand in the DFT code, with the same PAW files. A threshold shift is the vacuum step of a blank, which is the same stack with a layer of HfO₂, less this stack's.", "check_against_measurements": "This method missed its check: for six elements, differences between mean shifts were 0.32 V off, where 0.25 was allowed and predicting no change gives 0.44. That supports a large change's direction, and not its size. The other quantities are unchecked. Measured with Sr alone, in other stacks: the most negative of five caps of unknown dose (Kirsch et al., Applied Physics Letters, 2008), whose shifts were 0.25 to 0.6 V in size (Sivasubramani et al., VLSI Symposium 2007).", "limits": "There is no silicon channel, gate metal or fixed charge, and the layer was put at the interface by hand. The potentials have no explicit long-range electrostatics. PET-MAD's energies favour large dipoles more than r²SCAN's do, so it probably exaggerates differences between layers. The slab's free faces can set its gap. The melt's height is fixed by an assumed volume for each oxide, which the added thickness mostly repeats.", "note": "This is one small glass. Its step scatters from glass to glass by 0.6 to 1.2 V, depending on the layer, so only the mean of many is a prediction. A state's shares are as the DFT code divides it among the atoms, and another division would give other shares.", "zero_of_the_shifts": "The blank only adds HfO₂ to HfO₂, which should shift nothing, yet its vacuum step lies 0.26 ± 0.05 V from that of the stack with no layer, for an unknown cause. So the zero of these shifts is unsure by about that much, and those from the blank were mostly more negative than the measured ones.", "threshold_shift_of_all_cells_V": {"mean": -0.595, "standard_error": 0.08, "cells": 128, "mean_from_the_stack_with_no_layer": -0.33}, "r2SCAN": {"vacuum_step_hafnia_less_silica_eV": 0.204, "slab_gap_eV": 3.441, "highest_filled_state_shares": {"Si": 0.0, "O": 0.95, "Hf": 0.05, "Sr": 0.0, "Mg": 0.0}, "lowest_empty_state_shares": {"Si": 0.14, "O": 0.65, "Hf": 0.06, "Sr": 0.07, "Mg": 0.08}, "threshold_shift_V": -1.898, "largest_force_left_eV_per_angstrom": 0.118, "dopants": {"Mg": {"effective_coordination_number": 4.32, "oxygen_bond_angstrom": 2.004, "share_of_its_oxygens_on_Si": 0.67, "share_of_its_oxygens_on_Hf": 0.67}, "Sr": {"effective_coordination_number": 4.4, "oxygen_bond_angstrom": 2.463, "share_of_its_oxygens_on_Si": 1.0, "share_of_its_oxygens_on_Hf": 0.2}}, "Si_O_Si_bridges": 36, "oxygens_on_one_Si": 24, "O_O_bonds": 0}, "structure_from_the_learned_potentials": {"cell_angstrom": [10.5, 10.5, 28.0], "elements": "Si O O O O O Si O O O O O Si Si O Si O O O Si O O O Si O Si Si Si O O Si Si O Si Si Si O O O Si Si O Si O O Si O O O O O Si O Si O O O O Si O Si O Si O O O O O O O O O O O O O O O Hf Hf O O O O O Hf Hf Hf Hf O O O O O O O Hf O Hf Hf O Hf O Hf Hf O O O O O Hf O O O O O O Hf O O O Hf O O Hf Hf O Hf O O Hf O Hf Hf O Hf O O O O O O Hf Hf O O Sr O Mg Mg Sr O Mg Mg O O Mg Mg O O", "tags": "1101111100111111100001001000011101100010000010000010101010100010111001111112221212212121112122112122222122211121121221121211111222122122111222111111111111111111", "positions_angstrom": [[9.578, 2.868, 11.125], [4.152, 6.611, 13.22], [5.498, 1.942, 7.581], [4.273, 9.176, 11.217], [6.429, 10.159, 13.743], [3.002, 6.905, 10.486], [2.202, 6.411, 9.204], [8.626, 1.058, 14.876], [8.62, 5.064, 6.482], [3.021, 6.167, 7.788], [1.694, 0.666, 13.381], [8.378, 4.394, 13.466], [5.181, 10.057, 10.166], [5.931, 0.812, 12.729], [6.649, 4.289, 15.769], [8.885, 5.902, 13.233], [6.131, 5.567, 10.786], [2.45, 4.68, 5.579], [6.457, 4.384, 7.81], [3.416, 8.642, 6.043], [3.221, 0.674, 7.221], [8.187, 5.883, 9.058], [1.993, 8.897, 6.838], [6.089, 3.212, 6.759], [3.96, 5.364, 19.272], [8.752, 9.887, 7.104], [2.376, 6.126, 6.273], [6.188, 8.374, 7.593], [5.011, 3.895, 5.756], [4.372, 0.86, 9.476], [1.841, 4.007, 10.906], [1.361, 1.615, 14.629], [9.232, 0.253, 5.804], [7.729, 5.407, 10.559], [9.592, 0.084, 15.652], [0.744, 7.982, 7.365], [3.233, 3.182, 7.574], [9.786, 8.64, 7.276], [1.041, 7.538, 8.896], [7.53, 5.58, 7.598], [8.826, 3.444, 6.383], [0.48, 1.343, 7.422], [0.002, 1.269, 5.862], [3.533, 9.895, 5.012], [1.429, 5.081, 9.721], [3.462, 3.5, 5.975], [7.404, 2.807, 5.911], [4.726, 8.61, 6.976], [8.807, 0.345, 8.423], [3.287, 2.171, 5.068], [8.341, 6.779, 14.49], [3.953, 1.818, 8.123], [0.358, 3.761, 11.543], [2.821, 0.724, 5.615], [2.919, 2.97, 10.432], [9.991, 2.781, 5.455], [6.684, 2.201, 12.891], [9.069, 2.975, 7.925], [5.94, 3.122, 16.698], [6.768, 6.92, 7.175], [9.789, 1.638, 8.482], [0.836, 6.633, 6.435], [3.654, 5.064, 13.348], [7.237, 9.408, 6.93], [1.974, 8.149, 13.242], [10.24, 1.946, 9.947], [2.441, 4.896, 12.212], [3.229, 7.18, 5.362], [1.272, 0.677, 5.101], [8.465, 6.346, 11.694], [1.514, 8.546, 15.962], [5.918, 8.921, 9.173], [0.92, 8.577, 18.717], [4.399, 3.335, 17.126], [6.722, 3.581, 18.099], [10.138, 5.315, 22.939], [2.081, 5.321, 22.978], [7.649, 3.573, 21.17], [2.959, 1.832, 17.54], [0.933, 0.066, 22.559], [1.57, 0.433, 18.231], [10.176, 3.565, 20.981], [2.082, 8.815, 22.978], [6.356, 9.163, 16.789], [4.883, 5.327, 22.92], [10.222, 10.446, 18.881], [3.514, 8.82, 21.443], [10.357, 3.739, 18.82], [2.879, 7.326, 15.069], [3.693, 8.653, 19.249], [4.884, 1.826, 22.921], [9.531, 1.835, 19.178], [10.175, 7.067, 20.982], [4.924, 7.072, 20.961], [1.441, 3.233, 17.619], [8.92, 8.775, 19.357], [8.766, 5.323, 21.466], [6.071, 1.677, 16.031], [8.766, 1.823, 21.465], [0.934, 7.068, 22.56], [7.652, 7.075, 21.17], [6.174, 0.075, 22.553], [4.883, 8.824, 22.917], [3.114, 9.811, 12.946], [0.935, 3.567, 22.56], [2.395, 0.067, 21.16], [4.923, 3.57, 20.965], [2.545, 2.386, 15.427], [2.934, 5.113, 14.807], [3.734, 7.437, 16.922], [6.176, 3.574, 22.553], [9.675, 4.242, 16.871], [3.776, 0.101, 16.828], [7.323, 5.325, 22.983], [3.663, 2.022, 19.323], [2.398, 3.57, 21.163], [10.139, 8.823, 22.937], [1.237, 4.156, 15.85], [0.414, 2.978, 14.4], [2.085, 1.816, 22.978], [4.797, 4.029, 13.083], [6.176, 7.075, 22.55], [8.842, 5.234, 19.21], [10.468, 6.327, 13.357], [10.305, 6.978, 18.934], [7.847, 5.192, 17.364], [1.088, 6.146, 15.868], [3.515, 1.82, 21.446], [7.326, 1.826, 22.988], [7.648, 0.076, 21.171], [4.756, 7.012, 18.72], [7.323, 8.826, 22.984], [3.514, 5.322, 21.445], [5.467, 10.29, 15.637], [2.395, 7.07, 21.158], [8.766, 8.826, 21.464], [3.984, 9.133, 14.577], [9.187, 10.085, 17.14], [6.642, 6.671, 18.058], [4.922, 0.073, 20.964], [10.143, 1.817, 22.934], [10.174, 0.063, 20.979], [2.548, 9.148, 17.645], [10.139, 7.408, 15.291], [0.939, 5.428, 19.005], [9.69, 9.256, 14.687], [5.268, 3.126, 10.911], [6.319, 0.29, 11.137], [4.844, 3.62, 19.075], [9.022, 2.637, 13.929], [8.661, 10.075, 12.697], [9.238, 1.789, 12.223], [7.829, 8.484, 17.719], [1.522, 6.689, 12.096], [8.286, 3.833, 10.689], [0.57, 0.757, 15.761], [6.514, 3.869, 13.872], [4.744, 7.041, 11.323], [4.338, 0.952, 12.778], [9.188, 7.051, 17.107]]}, "structure_after_r2SCAN": {"cell_angstrom": [10.5, 10.5, 28.0], "elements": "Si O O O O O Si O O O O O Si Si O Si O O O Si O O O Si O Si Si Si O O Si Si O Si Si Si O O O Si Si O Si O O Si O O O O O Si O Si O O O O Si O Si O Si O O O O O O O O O O O O O O O Hf Hf O O O O O Hf Hf Hf Hf O O O O O O O Hf O Hf Hf O Hf O Hf Hf O O O O O Hf O O O O O O Hf O O O Hf O O Hf Hf O Hf O O Hf O Hf Hf O Hf O O O O O O Hf Hf O O Sr O Mg Mg Sr O Mg Mg O O Mg Mg O O", "tags": "1101111100111111100001001000011101100010000010000010101010100010111001111112221212212121112122112122222122211121121221121211111222122122111222111111111111111111", "positions_angstrom": [[9.993, 2.894, 11.177], [4.493, 6.6, 12.896], [5.498, 1.942, 7.581], [4.514, 9.144, 11.232], [7.173, 10.169, 13.452], [3.253, 6.988, 10.379], [2.302, 6.462, 9.212], [9.396, 1.134, 14.907], [8.62, 5.064, 6.482], [3.021, 6.167, 7.788], [2.276, 0.642, 13.32], [9.07, 4.406, 13.372], [5.297, 10.015, 10.085], [6.452, 0.745, 12.481], [7.498, 4.366, 15.575], [9.539, 5.923, 13.115], [6.552, 5.639, 10.695], [2.45, 4.68, 5.579], [6.457, 4.384, 7.81], [3.416, 8.642, 6.043], [3.221, 0.674, 7.221], [8.397, 5.89, 8.945], [1.993, 8.897, 6.838], [6.089, 3.212, 6.759], [4.96, 5.321, 19.163], [8.752, 9.887, 7.104], [2.376, 6.126, 6.273], [6.188, 8.374, 7.593], [5.011, 3.895, 5.756], [4.429, 0.662, 9.352], [2.375, 3.895, 10.731], [2.156, 1.637, 14.574], [9.232, 0.253, 5.804], [8.158, 5.489, 10.519], [10.387, 0.148, 15.648], [0.744, 7.982, 7.365], [3.233, 3.182, 7.574], [9.786, 8.64, 7.276], [1.077, 7.516, 8.898], [7.53, 5.58, 7.598], [8.826, 3.444, 6.383], [0.48, 1.343, 7.422], [0.002, 1.269, 5.862], [3.533, 9.895, 5.012], [1.753, 5.046, 9.74], [3.462, 3.5, 5.975], [7.404, 2.807, 5.911], [4.726, 8.61, 6.976], [8.807, 0.345, 8.423], [3.287, 2.171, 5.068], [9.169, 6.847, 14.395], [3.953, 1.818, 8.123], [0.982, 3.474, 11.411], [2.821, 0.724, 5.615], [3.436, 2.912, 10.03], [9.991, 2.781, 5.455], [7.148, 2.161, 12.44], [9.069, 2.975, 7.925], [6.807, 3.189, 16.497], [6.768, 6.92, 7.175], [9.789, 1.638, 8.482], [0.836, 6.633, 6.435], [4.324, 4.989, 13.154], [7.237, 9.408, 6.93], [2.416, 8.105, 13.479], [10.252, 1.827, 9.962], [3.12, 4.667, 12.026], [3.229, 7.18, 5.362], [1.272, 0.677, 5.101], [8.933, 6.403, 11.633], [2.424, 8.5, 16.011], [5.966, 8.743, 9.19], [1.898, 8.584, 18.715], [5.286, 3.372, 17.01], [7.665, 3.57, 17.875], [11.163, 5.289, 22.823], [3.106, 5.295, 22.862], [8.674, 3.547, 21.054], [3.902, 1.822, 17.448], [1.958, 0.04, 22.443], [2.523, 0.425, 18.13], [11.2, 3.539, 20.866], [3.107, 8.789, 22.863], [7.362, 9.287, 16.47], [5.908, 5.301, 22.804], [11.183, 10.429, 18.796], [4.538, 8.794, 21.328], [11.256, 3.727, 18.712], [3.727, 7.24, 15.1], [4.718, 8.643, 19.149], [5.909, 1.8, 22.806], [10.487, 1.82, 19.096], [11.2, 7.041, 20.866], [5.949, 7.046, 20.846], [2.359, 3.194, 17.56], [9.875, 8.733, 19.232], [9.791, 5.297, 21.35], [6.832, 1.815, 15.645], [9.79, 1.797, 21.35], [1.958, 7.042, 22.445], [8.676, 7.049, 21.055], [7.199, 0.049, 22.438], [5.908, 8.798, 22.802], [3.652, 9.714, 13.037], [1.96, 3.541, 22.445], [3.42, 0.041, 21.045], [5.948, 3.544, 20.85], [3.411, 2.317, 15.324], [3.794, 5.018, 14.685], [4.66, 7.356, 16.868], [7.2, 3.548, 22.438], [10.585, 4.195, 16.678], [4.712, 0.087, 16.711], [8.348, 5.299, 22.867], [4.675, 1.98, 19.196], [3.422, 3.544, 21.048], [11.163, 8.797, 22.822], [2.13, 4.144, 15.814], [1.309, 3.046, 14.317], [3.11, 1.79, 22.862], [5.575, 4.11, 12.865], [7.2, 7.049, 22.435], [9.76, 5.223, 19.033], [11.145, 6.244, 13.094], [11.225, 7.006, 18.78], [8.786, 5.239, 17.161], [1.934, 6.122, 15.662], [4.54, 1.794, 21.331], [8.351, 1.8, 22.872], [8.672, 0.05, 21.056], [5.734, 6.977, 18.64], [8.348, 8.8, 22.868], [4.538, 5.296, 21.33], [6.295, 10.329, 15.405], [3.42, 7.044, 21.043], [9.79, 8.8, 21.349], [4.788, 8.992, 14.486], [10.044, 10.132, 17.128], [7.589, 6.72, 17.868], [5.947, 0.047, 20.849], [11.168, 1.791, 22.819], [11.198, 0.037, 20.863], [3.504, 9.145, 17.618], [11.07, 7.451, 15.004], [1.839, 5.431, 18.791], [10.494, 9.332, 14.679], [5.863, 3.173, 10.635], [6.528, 0.256, 10.867], [5.853, 3.575, 18.954], [9.904, 2.811, 14.138], [9.442, 10.206, 12.732], [9.744, 1.96, 12.414], [8.756, 8.526, 17.53], [2.34, 6.637, 12.176], [8.785, 3.944, 10.676], [1.353, 0.845, 15.739], [7.218, 3.653, 13.706], [5.141, 7.094, 11.037], [4.908, 0.806, 12.922], [10.15, 7.071, 16.919]]}, "run_times": ["melt and quench of 2 cells with the learned potential PET-MAD, 64 runs (160 atoms): 2,382 to 5,599 s each on 4 vCPUs (AMD EPYC, Intel Xeon).", "r²SCAN relaxation, 128 runs (160 atoms): 110 to 929 s each on 16 vCPUs (AMD EPYC, Intel Xeon).", "HSE06 single point, 4 runs (160 atoms): 426 to 671 s each on 16 vCPUs (AMD EPYC)."]}